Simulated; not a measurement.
{"formula": "Rh5Be7", "space_group": "Immm", "property": "relaxed structure and formation energy", "method": {"name": "r²SCAN", "program": "dft", "known_error": "On alloys and other crystals with few anions or none in our tests, it missed measured formation enthalpies by 0.05 eV per atom and volumes by 1.5% on average. Its competing phases and elements may have used any of our builds. Put on one zero, their energies agreed within 0.13 meV per atom in nine of ten, but about one magnetic run in fifty ended in another state."}, "notes": ["A learned potential took the relaxation's first steps, and DFT finished it. No distortion of lower symmetry was looked for, except any that an order of spins or orbitals brings, so the crystal may be unstable against one.", "The hull is built from a list of measured and predicted phases of these elements, in the same method. Most of those were relaxed by a learned potential and then loosely by DFT, which in a few left the potential's cell as it was.", "In our tests the cohesive energies of 22 transition metals missed by 0.4 eV per atom on average, and a compound carries its elements' errors in proportion.", "The states at the Fermi level are averaged over about 0.1 eV.", "A label such as Rh1 counts that element's sites, in the structure's order.", "The formation energy is relative to fcc Rh and hcp Be.", "Our list of phases has no other structure of this formula, so none was compared."], "values": {"formation_energy_eV_per_atom": -0.638, "energy_above_hull_meV_per_atom": 1, "cohesive_energy_eV_per_atom": 5.12, "band_gap_eV": 0.0, "states_at_fermi_level_per_eV_per_atom": 0.22, "unenhanced_sommerfeld_coefficient_mJ_per_K2_per_mol_of_atoms": 0.53, "density_g_per_cm3": 7.82, "volume_Å3_per_atom": 10.22, "magnetic_order": "none", "dimensions_of_bonding": 3, "is_polar": false, "nearest_neighbours_Å": {"Rh–Be": 2.26, "Be–Be": 2.46}, "neighbours": {"Rh1": "10 Be (4 at 2.28, 4 at 2.38 and 2 at 2.80 Å) and 4 Rh at 2.75 Å", "Rh2": "10 Be at 2.26 to 2.52 Å and 4 Rh (2 at 2.82 and 2 at 2.85 Å)", "Rh3": "8 Be (2 at 2.30 and 6 at 2.33 Å) and 6 Rh (2 at 2.75, 2 at 2.82 and 2 at 2.85 Å)", "Be1": "8 Be (4 at 2.46 and 4 at 2.48 Å) and 6 Rh (4 at 2.52 and 2 at 2.80 Å)", "Be2": "6 Rh (2 at 2.26, 2 at 2.28 and 2 at 2.33 Å) and 7 Be (1 at 2.46, 2 at 2.48 and 4 at 2.75 Å)", "Be3": "7 Rh at 2.30 to 2.50 Å and 6 Be at 2.46 to 2.75 Å"}, "lowest_mixture_of_other_formulas": [{"formula": "Rh3Be4", "space_group": "R-3", "share_of_atoms": 0.778, "formation_energy_eV_per_atom": -0.645, "structure_is_from": "our own calculations"}, {"formula": "Rh3Be5", "space_group": "Cmmm", "share_of_atoms": 0.222, "formation_energy_eV_per_atom": -0.618, "structure_is_from": "Alexandria"}], "energy_above_that_mixture_meV_per_atom": 1}, "structure": {"cell": {"a": 3.832, "b": 5.599, "c": 11.43}, "sites": [["Rh", "2a", 0, 0, 0], ["Rh", "4i", 0, 0, 0.3571], ["Rh", "4j", 0.5, 0, 0.1726], ["Be", "2d", 0.5, 0, 0.5], ["Be", "4h", 0, 0.2802, 0.5], ["Be", "8l", 0, 0.2382, 0.1723]], "relaxed_in": "r²SCAN", "before_relaxation": {"source": "a guess, made by putting other elements into another crystal's structure, and relaxing or resizing it with learned potentials", "space_group": "Immm", "cell": {"a": 3.831, "b": 5.663, "c": 11.392}, "sites": [["Rh", "2a", 0, 0, 0], ["Rh", "4i", 0, 0, 0.3579], ["Rh", "4j", 0.5, 0, 0.1739], ["Be", "2d", 0.5, 0, 0.5], ["Be", "4h", 0, 0.2799, 0.5], ["Be", "8l", 0, 0.2386, 0.1704]]}}, "notes_on_the_results": {"notes": ["The relaxed crystal is itself among the listed phases, one built by analogy with a form of Rh₅Be₆Zn.", "No lower state came from starting with parallel spins."]}, "run_times": {"relaxation_and_ground_state": ["The learned potential PET-MAD, first guess at the structure, which DFT may not use (12 atoms): 9 s on 4 vCPUs (AMD EPYC).", "r²SCAN single point, 5 runs (12 atoms): from 8 s (243 k-points, light settings) to 21 s (243 k-points, spin-polarised, light settings) on 4 vCPUs (Intel Xeon), summing to 78 s.", "r²SCAN relaxation, 2 runs (12 atoms): 8 s (320 k-points, 6 steps) and 9 s (648 k-points, 4 steps) on 16 vCPUs (Intel Xeon).", "r²SCAN single point with band energies (12 atoms, 360 k-points, bands at 249 k-points): 11 s on 16 vCPUs (Intel Xeon).", "Together these used 13 vCPU-minutes."]}}